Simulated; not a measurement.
{"step": "Ru(chd)* + O* → Ru* + cyclo[CH(O)CH2CH2CHCHCH]*", "abbreviations": {"chd": "1,3-cyclohexadiene, C6H8"}, "face": "Ru(10-15)", "about": "Part of a network of reactions for the thermal atomic layer deposition of Ru on itself. The slab was cut from the crystal at rev-vdW-DF2's lattice (a = 2.711, c = 4.276 Å), and is 7.2 Å thick, with its lowest 50% of atoms held. It has narrow (0001) terraces, between steps of both close-packed sorts. In rev-vdW-DF2's tests of this slab with Cl, CO and an adatom, a finer k-mesh than the energies' moved an energy of adsorption by up to 0.01 eV (0.6%), a wider cell (where the site was the same) by 0.01 eV (0.6%), and more held layers by 0.13 eV (7.0%), where the percentages are of those energies' mean size.", "method": "Plane-wave PAW DFT in our DFT code. rev-vdW-DF2 made the structures and vibrations, from starts that learned potentials proposed, and r²SCAN+rVV10, optB88-vdW and RPBE are single points on those structures. optB88-vdW is close kin to rev-vdW-DF2, so their agreement shows little, and RPBE has no dispersion, so it binds large fragments too weakly. A star marks what is adsorbed. Each fragment is alone in its cell on a clean face, where a film that grows is crowded and rough. Energies are electronic, with no zero-point energy unless they say so. The slab is Ru80, with its lowest 40 atoms held, in a cell of 1.35 nm² by 25 Å, with a dipole correction. Its k-mesh is 2×2 shifted for structures and 3×3 for energies, which are extrapolated from a Gaussian smearing of 0.2 eV. Each energy had a search for lower electronic states. rev-vdW-DF2's also tested for a magnet, and the other methods have spin only where it found one. Wavenumbers are with the slab held still, so by the reduced mass the stretch of a bond to one of its atoms is too low, by up to about half where that atom is much the lighter. Reactants and products are each at their lowest found, and apart, from runs that aren't among those timed here. Atoms count as bonded within 1.22 times the sum of their covalent radii plus 0.1 Å, and hollows of different stacking aren't told apart.", "search": "The learned potential PET-MAD began 64 scans, and refined the lowest, which it also tried at 24 other places. Another learned potential climbed from 32 copies of the lowest tops. A second search began from a low pose of Ru(chd)* that DFT had relaxed. DFT tried 1 of the lowest paths, and a lower one may exist. Moves between sites and conformers are taken to be faster than the step. One calculator jumped between all these structures, which is the likely cause of any warning on its trajectory's energy.", "known_errors": ["Against 15 barriers of small molecules on Ru, Rh, Ir and NiAl, derived from measurements (three are those of functionals that match molecular beams, one of them RPBE), the mean absolute error was 0.41 eV (46% of the mean size) in rev-vdW-DF2, 0.50 (55%) in r²SCAN+rVV10, 0.35 (39%) in optB88-vdW and 0.16 (18%) in RPBE. On average rev-vdW-DF2 put the 7 from the gas 0.56 eV (77%) too low, the 5 splittings on the surface 0.29 eV (31%) too low and the 3 recombinations 0.28 eV (22%) too high. In rev-vdW-DF2, 29 differences between them of over 0.2 eV (0.87 on average) were 58% off, and 86% had the right sign. So rev-vdW-DF2 missed our pass mark (0.2 eV and 25%, with differences under 50% off and 85% right in sign). RPBE met it. Trends between faces are barely tested. No measured case had a halogen, a precursor or a large ligand, or was on Mo or a silicide.", "In all 26 whole reactions that were checked against tabulated enthalpies (of metal halides, carbonyls and RuO₄), all four methods put the way from the gaseous precursor to the film too far uphill, by a mean 1.6 to 1.9 eV a molecule (47% to 57% of the mean size). Their spread doesn't show this error, and how it's shared among the steps is unknown.", "A random 162 steps were searched again on PET-MAD alone, about three times as hard and from another seed. In rev-vdW-DF2 its top was over 0.1 eV lower (about 14% of a typical barrier) in 24, and that much higher in 11. Only 10 of the lower ones were converged saddles that lead to the products, and those were at most 0.5 eV lower.", "As a test of the program alone, VASP made r²SCAN+rVV10 single points on the same structures for 1099 steps of smaller fragments without spin. Its barriers differed from our DFT code's by a mean 0.004 eV (0.6% of their mean size), and by at most 0.03."], "outcome": "On the lowest proposed path DFT couldn't converge this step's saddle, so the barrier is only an estimate, which may be too high or too low. The top is no stationary point: DFT relaxed it with its reacting coordinates held where PET-MAD's path was highest, and with springs on any other bond within the adsorbate that was about to part. ", "reaction_energy_eV": {"rev-vdW-DF2": 1.35, "r²SCAN+rVV10": 1.45, "optB88-vdW": 1.24, "RPBE": 1.53, "range": "0.29 eV, 21% of their mean size (0.21 eV without RPBE)", "signs": "agree"}, "in_rev-vdW-DF2": {"apart": {"Ru(chd)*": "Ru to 5 Ru; C to 1 Ru; C to 2 Ru", "O*": "O to 2 Ru", "Ru*": "Ru to 5 Ru", "cyclo[CH(O)CH2CH2CHCHCH]*": "O to 3 Ru; C to 1 Ru (×2); C to 2 Ru"}, "at_the_top": {"bonds_to_the_slab_Å": {"Ru1–Ru(s)": [2.51, 2.56, 2.62, 2.63, 2.65], "C2–Ru(s)": [2.29], "C4–Ru(s)": [2.37], "C6–Ru(s)": [2.15]}, "own_bonds_Å": {"C2–C4": 1.46, "C4–C6": 1.44, "C6–C8": 1.52, "C8–C11": 1.53, "C2–C14": 1.43, "C11–C14": 1.49, "Ru1–O16": 1.76}, "bader_charge_e": -0.26, "bader_charges_e": {"Ru1": 0.44, "C2": -0.13, "C4": -0.14, "C6": -0.14, "C8": 0.04, "C11": 0.05, "C14": 0.1, "O16": -0.74}, "work_function_eV": {"clean": 4.87, "with_it": 4.35}, "d_band_centre_of_the_bonded_atoms_when_clean_eV": -1.43, "largest_move_of_a_slab_atom_Å": 0.11, "wavenumbers_cm-1": "373i 58 69 104 119 135 166 175 199 220 253 318 382 493 529 561 677 706 771 781 827 859 880 908 940 952 1016 1025 1096 1115 1158 1198 1269 1291 1322 1348 1360 1380 1405 1422 2876 2915 2987 2989 3002 3020 3032 3085"}}, "run_times": ["a search for a fragment's poses with the learned potential PET-MAD (95 atoms): 909 s on 16 vCPUs (AMD EPYC).", "a search for a step's saddles with the learned potential PET-MAD, 2 runs (96 atoms): 3,001 to 5,976 s each on 16 vCPUs (Intel Xeon).", "rev-vdW-DF2 search for a saddle and its ends in our DFT code, with the learned potential PET-MAD choosing the steps, 3 runs (96 atoms): 862 to 13,339 s each on 16 vCPUs (AMD EPYC, Intel Xeon).", "rev-vdW-DF2 relaxation of a slab in our DFT code (80 atoms): 45 s on 16 vCPUs (AMD EPYC).", "rev-vdW-DF2 single point on a slab in our DFT code, with a search for lower electronic states, 3 runs (80 to 96 atoms): 31 to 537 s each on 16 vCPUs (AMD EPYC).", "r²SCAN+rVV10 single point on a slab in our DFT code, with a search for lower electronic states, 2 runs (80 to 96 atoms): 170 to 848 s each on 16 vCPUs (AMD EPYC, Intel Xeon).", "optB88-vdW single point on a slab in our DFT code, with a search for lower electronic states, 2 runs (80 to 96 atoms): 45 to 74 s each on 16 vCPUs (AMD EPYC).", "RPBE single point on a slab in our DFT code, with a search for lower electronic states, 2 runs (80 to 96 atoms): 39 to 122 s each on 16 vCPUs (AMD EPYC, Intel Xeon).", "searches for saddles and their ends with a learned potential, and not DFT (96 atoms): 10 s on one shared H100.", "rev-vdW-DF2 relaxation of a held top in our DFT code, with the learned potential PET-MAD choosing the steps (96 atoms): 161 s on 16 vCPUs (Intel Xeon).", "rev-vdW-DF2 force constants of an adsorbate by finite differences in our DFT code, 3 runs (96 atoms): 658 to 1,915 s each on 16 vCPUs (AMD EPYC, Intel Xeon)."]}